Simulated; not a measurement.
{"formula": "BaRhCuZn", "space_group": "R3m", "property": "electron–phonon coupling and superconductivity", "method": {"name": "Harmonic phonons and their coupling to the electrons by linear response in r²SCAN, without spin–orbit coupling, and then the isotropic Eliashberg equations, with an assumed μ* of 0.13, the conventional value (arXiv:cond-mat/9604124), which we take at the phonons' root mean square energy", "program": "dft", "known_error": "In our tests on 39 superconductors it gave 0.3 to 5.5 times the measured transition temperature, and typically 1.3 times, on 20 its λ was typically 1.5 times the value inferred from experiment, and a few metals that hardly superconduct, or don't, got transitions of up to 12 K."}, "notes": ["The mesh of phonons stands for a supercell 11 Å wide. The electrons' smearing of 0.4 eV, with which the phonons were calculated, can hide a weak charge-density wave. For the sums over the Fermi surface, the phonons and their coupling were interpolated onto a much denser mesh.", "A transition temperature of zero means that none was found down to 0.1 K."], "caution": "Some of these results are doubtful; see the notes after them.", "values": {"electron_phonon_coupling_lambda": 0.37, "lambda_by_the_element_that_moves": {"Ba": 0.13, "Rh": 0.11, "Cu": 0.06, "Zn": 0.07}, "three_lowest_branches_share_of_lambda_percent": 46, "most_strongly_coupled_share_of_the_zone_that_gives_half_of_lambda_percent": 45, "superconducting_temperature_K": 0.0, "superconducting_temperature_at_other_mu_star_K": {"0.10": 0.24, "0.16": 0}, "superconducting_temperature_anisotropic_K": 0.0, "sommerfeld_coefficient_with_phonon_enhancement_mJ_per_K2_per_mol_of_formula_units": 6.5, "states_of_both_spins_at_fermi_level_per_eV_per_atom": 0.51, "plasma_energy_eV": 4.4, "root_mean_square_fermi_speed_1e6_m_per_s": 0.58, "coupling_weighted_logarithmic_mean_phonon_energy_meV": 9.6, "coupling_weighted_root_mean_square_phonon_energy_meV": 12, "lambda_times_mean_square_phonon_energy_meV2": 53, "phonon_energy_below_which_half_of_lambda_lies_meV": 9.4, "highest_phonon_energy_meV": 30}, "structure": {"cell": {"a": 4.357, "c": 16.468}, "sites": [["Ba", "3a", 0, 0, 0], ["Rh", "3a", 0, 0, 0.1861], ["Cu", "3a", 0, 0, 0.8163], ["Zn", "3a", 0, 0, 0.5056]], "relaxed_in": "r²SCAN", "starting_structure": "a calculated one from the Alexandria database"}, "ground_state": {"method": "r²SCAN", "program": "dft", "energy_above_hull_meV_per_atom": 13, "magnetic_order": "none"}, "notes_on_the_results": {"notes": ["The density of states is averaged over much less than 0.1 eV, and a mean over that range differs from it.", "With an eighth of the points on the mesh for the Fermi surface, λ comes out 2% lower. The full mesh's density of states is within 3% of the converged one. The phonons' own mesh wasn't refined. At q = (0, 0, 1.5) and q = (0.5, 0, 0.5) in the reciprocal axes of the cell that is given, where a distortion would double the primitive cell, the phonons are merely interpolated, so an instability there could be missed."]}, "run_times": {"this_property": ["r²SCAN single point (4 atoms, 108 k-points): 12 s on 4 vCPUs (Intel Xeon).", "r²SCAN relaxation (4 atoms, 500 k-points, 4 steps): 21 s on 4 vCPUs (Intel Xeon).", "r²SCAN relaxation (4 atoms, 2,560 k-points, 4 steps): 19 s on 16 vCPUs (Intel Xeon).", "r²SCAN DFPT electron–phonon coupling with its ground state, Boltzmann resistivity and Eliashberg equations (4 atoms, 432 k-points, 16-point q-mesh, 8,192-point fine k- and q-mesh): 17 min on 16 vCPUs (Intel Xeon).", "Together these used 4.7 vCPU-hours."]}}